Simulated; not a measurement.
{"step": "Pt(CH2)* → Pt* + CH2*", "face": "Pt(111)", "about": "Part of a network of reactions for the thermal atomic layer deposition of Pt on itself. The slab was cut from the crystal at rev-vdW-DF2's lattice (a = 3.954 Å), and is 6.8 Å thick, with its lowest 50% of atoms held. In rev-vdW-DF2's tests of this slab with Cl, CO and an adatom, a finer k-mesh than the energies' moved an energy of adsorption by up to 0.02 eV (1.5%), a wider cell (where the site was the same) by 0.03 eV (1.7%), and more held layers by 0.04 eV (2.7%), where the percentages are of those energies' mean size.", "method": "Plane-wave PAW DFT in our DFT code. rev-vdW-DF2 made the structures and vibrations, from starts that learned potentials proposed, and r²SCAN+rVV10, optB88-vdW and RPBE are single points on those structures. optB88-vdW is close kin to rev-vdW-DF2, so their agreement shows little, and RPBE has no dispersion, so it binds large fragments too weakly. A star marks what is adsorbed. Each fragment is alone in its cell on a clean face, where a film that grows is crowded and rough. Energies are electronic, with no zero-point energy unless they say so. The slab is Pt76, with its lowest 38 atoms held, in a cell of 1.29 nm² by 22.5 Å, with a dipole correction. Its k-mesh is 2×2 shifted for structures and 3×3 shifted for energies, which are extrapolated from a Gaussian smearing of 0.2 eV. Each energy had a search for lower electronic states. rev-vdW-DF2's also tested for a magnet, and the other methods have spin only where it found one. Wavenumbers are with the slab held still, so by the reduced mass the stretch of a bond to one of its atoms is too low, by up to about half where that atom is much the lighter. Reactants and products are each at their lowest found, and apart, from runs that aren't among those timed here. Atoms count as bonded within 1.22 times the sum of their covalent radii plus 0.1 Å, and hollows of different stacking aren't told apart.", "search": "The learned potential PET-MAD began 18 scans and 40 guesses with the bonds half made, and refined the lowest, which it also tried at 24 other places. Another learned potential climbed from 32 copies of the lowest tops. DFT tried 2 of the lowest paths, and a lower one may exist. Moves between sites and conformers are taken to be faster than the step. One calculator jumped between all these structures, which is the likely cause of any warning on its trajectory's energy.", "known_errors": ["Against 15 barriers of small molecules on Ru, Rh, Ir and NiAl, derived from measurements (three are those of functionals that match molecular beams, one of them RPBE), the mean absolute error was 0.41 eV (46% of the mean size) in rev-vdW-DF2, 0.50 (55%) in r²SCAN+rVV10, 0.35 (39%) in optB88-vdW and 0.16 (18%) in RPBE. On average rev-vdW-DF2 put the 7 from the gas 0.56 eV (77%) too low, the 5 splittings on the surface 0.29 eV (31%) too low and the 3 recombinations 0.28 eV (22%) too high. In rev-vdW-DF2, 29 differences between them of over 0.2 eV (0.87 on average) were 58% off, and 86% had the right sign. So rev-vdW-DF2 missed our pass mark (0.2 eV and 25%, with differences under 50% off and 85% right in sign). RPBE met it. Trends between faces are barely tested. No measured case had a halogen, a precursor or a large ligand, or was on Mo or a silicide.", "In all 26 whole reactions that were checked against tabulated enthalpies (of metal halides, carbonyls and RuO₄), all four methods put the way from the gaseous precursor to the film too far uphill, by a mean 1.6 to 1.9 eV a molecule (47% to 57% of the mean size). Their spread doesn't show this error, and how it's shared among the steps is unknown.", "A random 162 steps were searched again on PET-MAD alone, about three times as hard and from another seed. In rev-vdW-DF2 its top was over 0.1 eV lower (about 14% of a typical barrier) in 24, and that much higher in 11. Only 10 of the lower ones were converged saddles that lead to the products, and those were at most 0.5 eV lower.", "As a test of the program alone, VASP made r²SCAN+rVV10 single points on the same structures for 1099 steps of smaller fragments without spin. Its barriers differed from our DFT code's by a mean 0.004 eV (0.6% of their mean size), and by at most 0.03."], "outcome": "The top is a saddle that was converged on DFT's forces, with a negative curvature along its mode. DFT relaxations from its two sides gave the structures before and after it. Those could stop at 0.05 eV/Å, so either may be a shelf and no true minimum.", "top_above_the_reactants_eV": {"rev-vdW-DF2": 0.74, "r²SCAN+rVV10": 0.79, "optB88-vdW": 0.76, "RPBE": 0.82, "range": "0.08 eV, 10% of their mean size (0.05 eV without RPBE)"}, "reaction_energy_eV": {"rev-vdW-DF2": 0.28, "r²SCAN+rVV10": 0.26, "optB88-vdW": 0.29, "RPBE": 0.33, "range": "0.07 eV, 24% of their mean size (0.03 eV without RPBE)", "signs": "agree"}, "rates": {"about": "By transition-state theory, at kT/h over the highest in free energy of the top and the two sides, with no tunnelling, diffusion or count of equivalent paths. Where two fragments meet, a constant is per site, and is to be multiplied by both coverages. The adsorbate's atoms vibrate harmonically on a rigid slab, with imaginary modes and those under 50 cm⁻¹ raised to that, which understates the entropy of what is loosely bound.", "°C": [200, 300, 400], "forward": {"rev-vdW-DF2_zero_point_change_to_the_top_eV": -0.03, "rev-vdW-DF2_prefactor_over_the_top_at_300_°C_per_s": "4.7e+12", "log10_rate_constant_per_s": {"rev-vdW-DF2": [5.1, 6.5, 7.4], "r²SCAN+rVV10": [4.6, 6.1, 7.1], "optB88-vdW": [4.8, 6.2, 7.2], "RPBE": [4.2, 5.7, 6.8], "range": [0.9, 0.8, 0.6], "range_without_RPBE": [0.5, 0.4, 0.3]}}, "backward": {"rev-vdW-DF2_zero_point_change_to_the_top_eV": -0.03, "rev-vdW-DF2_prefactor_over_the_top_at_300_°C_per_s": "8.1e+12", "log10_rate_constant_per_s": {"rev-vdW-DF2": [8.3, 9.1, 9.7], "r²SCAN+rVV10": [7.5, 8.5, 9.2], "optB88-vdW": [8.1, 9.0, 9.6], "RPBE": [7.9, 8.8, 9.5], "range": [0.8, 0.6, 0.5], "range_without_RPBE": [0.8, 0.6, 0.5]}}}, "in_rev-vdW-DF2": {"apart": {"Pt(CH2)*": "Pt to 3 Pt; C to 1 Pt", "Pt*": "Pt to 3 Pt", "CH2*": "C to 2 Pt"}, "along_the_path": {"before": {"eV_against_the_top_on_the_structures_mesh": -0.74, "parting_Pt1–C2_Å": 1.97, "bonded": "Pt to 3 Pt; C to 1 Pt"}, "top": {"eV_against_the_top_on_the_structures_mesh": 0.0, "parting_Pt1–C2_Å": 2.38, "bonded": "Pt to 3 Pt; C to 2 Pt"}, "after": {"eV_against_the_top_on_the_structures_mesh": -0.32, "parting_Pt1–C2_Å": 3.33, "bonded": "Pt to 3 Pt; C to 2 Pt"}}, "at_the_top": {"bonds_to_the_slab_Å": {"Pt1–Pt(s)": [2.58, 2.6, 2.63], "C2–Pt(s)": [2.03, 2.31]}, "own_bonds_Å": {"Pt1–C2": 2.38, "C2–H3": 1.1, "C2–H4": 1.1}, "bader_charge_e": -0.06, "bader_charges_e": {"Pt1": 0.01, "C2": -0.23, "H3": 0.08, "H4": 0.07}, "work_function_eV": {"clean": 5.95, "with_it": 5.42}, "d_band_centre_of_the_bonded_atoms_when_clean_eV": -2.18, "largest_move_of_a_slab_atom_Å": 0.23, "wavenumbers_cm-1": "272i 71 84 137 177 544 701 716 809 1302 2917 3037", "structure_Å": "Pt1 0.00 0.00 1.94; C2 -1.85 1.48 1.72; H3 -1.60 2.32 2.39; H4 -2.47 0.69 2.18; Pt(s) 1.81 0.15 0.04; Pt(s) -0.55 -1.66 0.01; Pt(s) -0.87 1.38 -0.05; Pt(s) -3.39 2.35 0.22"}}, "run_times": ["a search for a fragment's poses with the learned potential PET-MAD (80 atoms): 124 s on 16 vCPUs (AMD EPYC).", "a search for a step's saddles with the learned potential PET-MAD (80 atoms): 719 s on 16 vCPUs (Intel Xeon).", "rev-vdW-DF2 search for a saddle and its ends in our DFT code, with the learned potential PET-MAD choosing the steps (80 atoms): 734 s on 16 vCPUs (AMD EPYC).", "rev-vdW-DF2 relaxation of a slab in our DFT code (76 atoms): 85 s on 16 vCPUs (Intel Xeon).", "rev-vdW-DF2 single point on a slab in our DFT code, with a search for lower electronic states, 3 runs (76 to 80 atoms): 46 to 482 s each on 16 vCPUs (AMD EPYC, Intel Xeon).", "r²SCAN+rVV10 single point on a slab in our DFT code, with a search for lower electronic states, 2 runs (76 to 80 atoms): 208 to 352 s each on 16 vCPUs (AMD EPYC).", "optB88-vdW single point on a slab in our DFT code, with a search for lower electronic states, 2 runs (76 to 80 atoms): 71 to 81 s each on 16 vCPUs (AMD EPYC).", "RPBE single point on a slab in our DFT code, with a search for lower electronic states, 2 runs (76 to 80 atoms): 78 to 170 s each on 16 vCPUs (AMD EPYC, Intel Xeon).", "searches for saddles and their ends with a learned potential, and not DFT (80 atoms): 10 s on one shared H100.", "rev-vdW-DF2 force constants of an adsorbate by finite differences in our DFT code (80 atoms): 455 s on 16 vCPUs (AMD EPYC)."]}